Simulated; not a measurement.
{"formula": "UCr2Al20", "space_group": "Fd-3m", "property": "surface energy and work function", "of": {"face": "(1 0 0)", "terminations": ["4 Al, with Al at 0.68 Å beneath it as cut", "2 Al, with UAl4 at 0.71 Å beneath it as cut"]}, "method": {"name": "r²SCAN on a slab", "program": "dft", "known_error": "In our r²SCAN tests on four faces of Fe and Ni, work functions were 0.25 to 1.0 eV too low, and Fe's mean surface energy matched measurement; other magnets' are untested."}, "notes": ["The slab was started in the crystal's magnetic order, and no other was tried at the face.", "Its f electrons can settle in other orbitals than the crystal's, which isn't checked directly. In our tests that moved a metal's surface energy by about 0.1 J/m², and made an oxide's far too high.", "The surface stress is rough: in our test on one face of a metal, it went from 0.8 to 1.9 N/m with the mesh and the thickness.", "The moments are sizes, for each element's outermost atoms, however deep those lie. Each is within a sphere whose radius is about 0.4 of its atom's shortest bond, so a change in that bond at the face changes the value by that alone.", "The slab's two sides differ, so its energy and stress are their means, and any pair of numbers is in the order of the terminations.", "The slab is bare and stoichiometric. A learned potential (PET-OMat) chose its cut and starting positions, from which r²SCAN relaxed it, with its middle held. A reconstruction may have been missed, and no other thickness was tried.", "The values leave out spin–orbit coupling.", "The remaining notes are on the crystal's structure and ground state.", "A partly filled 5f shell has several states in r²SCAN, and a calculation can end in one that is up to 0.1 eV per atom above the lowest, with another gap and another ranking of the magnetic orders. In our tests, r²SCAN's volumes for metals with moments on uranium ran from 4% too small to 7% too large.", "DFT can miss strong correlation in the 5f bands of uranium, so the real states at the Fermi level may be quite different.", "r²SCAN can give a metal moments that are too large, or that the real one lacks, and can choose the wrong order."], "caution": "Some of these results are doubtful; see the notes after them.", "values": {"mean_surface_energy_J_per_m2": 1.26, "work_function_eV": [4.36, 4.04], "mean_tensile_surface_stress_averaged_over_directions_N_per_m": 2.4, "outer_atoms_move_out_from_slab_middle_A": [{"Al": 0.01}, {"Al": 0.03}], "moment_within_spheres_of_topmost_atoms_μB": [{"Cr": 2.47, "U": 2.28}, {"Cr": 1.57, "U": 2.62}], "their_moment_within_spheres_in_the_crystal_μB": [{"Cr": 1.8, "U": 2.12}, {"Cr": 1.8, "U": 2.12}]}, "structure": {"origin_choice": 2, "cell": {"a": 14.32}, "sites": [["U", "8a", 0.125, 0.125, 0.125], ["Cr", "16d", 0.5, 0.5, 0.5], ["Al", "16c", 0, 0, 0], ["Al", "48f", 0.4889, 0.125, 0.125], ["Al", "96g", 0.0589, 0.0589, 0.3254]], "relaxed_in": "r²SCAN", "starting_structure": "a calculated one from the Materials Project", "slab": {"atoms": 92, "thickness_A": 14.3, "surface_cell": {"a": 10.13, "b": 10.13, "gamma": 90.0}}}, "ground_state": {"method": "r²SCAN", "program": "dft", "energy_above_hull_meV_per_atom": 0, "magnetic_order": "ferromagnetic"}, "notes_on_the_results": {"notes": ["Those differ slightly, which adds to the error of any difference between the runs, and can by itself fail a check.", "The cut breaks 37.1 Al–Al (2.68 to 3.06 Å), 9.8 U–Al (3.10 to 3.17 Å) and 5.9 Cr–Al (2.54 to 2.77 Å) bonds per nm², for the two new faces together.", "Another cut of this face gives 1.28 J/m², as the mean of its two sides.", "The remaining notes are on the crystal's structure and ground state.", "Learned potentials relaxed some other structures of this formula and put them higher, and DFT didn't calculate them, so one may still be lower.", "The ground state's moments on uranium are the spins alone, without the orbital moments that spin–orbit coupling brings. The real moments on uranium, and their order, may be quite different, and in many such metals they vanish."]}, "run_times": {"this_property": ["The learned potential PET-OMat, first guess at the structure, which DFT may not use (46 atoms): 7 s on 4 vCPUs (AMD EPYC).", "The learned potential PET-OMat, screening and relaxations of candidate slabs, 5 runs: from 8 s (at most 96 atoms) to 3.2 min (at most 200 atoms, 6 faces) on 16 vCPUs (Intel Xeon), summing to 6.7 min.", "r²SCAN relaxation in a fixed cell, 5 runs (spin-polarised, cell with vacuum): from 4.5 min to 14 min (both of those: 92 atoms, 16 k-points, 6 steps) on 16 vCPUs (Intel Xeon), summing to 45 min.", "r²SCAN single point, 8 runs (spin-polarised): from 3.4 min (92 atoms, 36 k-points, cell with vacuum) to 14 min (138 atoms, 24 k-points, cell with vacuum) on 16 vCPUs, summing to 61 min.", "r²SCAN relaxation in a fixed cell (92 atoms, 16 k-points, spin-polarised, cell with vacuum, 5 steps): 63 min on 16 vCPUs (Intel Xeon).", "r²SCAN single point (92 atoms, 36 k-points, spin-polarised, cell with vacuum): 61 min on 16 vCPUs (Intel Xeon).", "Together these used 63 vCPU-hours.", "These runs were for 6 cuts of its faces together."]}}